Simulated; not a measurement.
{"formula": "TaNiSi", "space_group": "Pnma", "property": "plasma frequency and Fermi velocity", "method": {"name": "r²SCAN", "program": "The DFT code and BoltzTraP2 26.3.1", "known_error": "In our tests on 28 metals, its plasma frequencies missed the measured ones by 13% in the median and were mostly too high, most of all in the magnets Fe and FeSn, at 1.7 and 2.6 times the measured."}, "notes": ["BoltzTraP2 interpolated the bands from 1456 irreducible k-points. The sums over the Fermi surface are at 300 K, without spin–orbit coupling. The plasma frequency is Drude's, unscreened. All electrons are taken to have one mean free path λ, which isn't calculated. Correlations that make electrons heavier are left out."], "values": {"plasma_frequency_eV": 2.68, "rms_fermi_velocity_1e5_m_per_s": 2.62, "resistivity_times_mean_free_path_1e-16_ohm_m2": 19.0, "lowest_plasma_frequency_eV": 2.24, "highest_plasma_frequency_eV": 3.18, "resistivity_times_mean_free_path_along_best_axis_1e-16_ohm_m2": 13.1, "resistivity_times_mean_free_path_along_worst_axis_1e-16_ohm_m2": 27.3}, "structure": {"cell": {"a": 6.18, "b": 3.668, "c": 7.011}, "sites": [["Ta", "4c", 0.0163, 0.25, 0.1769], ["Ni", "4c", 0.1562, 0.25, 0.5704], ["Si", "4c", 0.2828, 0.25, 0.8856]], "relaxed_in": "r²SCAN", "starting_structure": "a calculated one from the Materials Project"}, "ground_state": {"method": "r²SCAN", "program": "dft", "energy_above_hull_meV_per_atom": 0, "magnetic_order": "none"}, "notes_on_the_results": {"notes": ["The plasma frequency is 3.18 eV along a, 2.51 along c and 2.24 along b, with a root mean square of 2.68. On their own k-mesh, these sums have 0.53 states per eV and atom at the Fermi level.", "The resistivity times λ is 13.1 × 10⁻¹⁶ Ω m² along a, 22.1 along c and 27.3 along b, with a harmonic mean of 19.0."]}, "run_times": {"this_property": ["r²SCAN single point with band energies, 8 runs (12 atoms, 280 k-points): from 8 s (bands at 90 k-points) to 21 s (bands at 728 k-points) on 16 vCPUs (AMD EPYC), summing to 2.0 min.", "BoltzTraP2, band interpolation and Boltzmann transport, 4 runs (12 atoms): from 3 s (4 bands, 90 irreducible k-points) to 11 s (6 bands, 1,456 irreducible k-points) on 4 vCPUs (AMD EPYC), summing to 22 s.", "Together these used 34 vCPU-minutes."]}}